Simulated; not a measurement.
{"formula": "TiNi", "space_group": "Pm-3m", "property": "relaxed structure and ground state", "method": {"name": "AM05", "program": "VASP 6.6.1", "in_general": "The crystal is relaxed with density functional theory in VASP, a plane-wave PAW code, using AM05, a GGA functional, with spin. DFT starts from a learned potential's guess (PET-MAD or PET-OMat) where that lies near the starting structure, and from the starting structure too where the guess goes far. A few collinear magnetic orders are tried wherever a moment survives, and the relaxation keeps the starting symmetry unless such an order lowers it. All this is at 0 K, for perfectly ordered crystals, without zero-point energy, spin–orbit coupling, a Hubbard U or long-range dispersion forces. VASP gives the energies, forces and stresses, and our own optimiser moves the atoms and the cell, with the stress corrected for the finite cutoff."}, "structure": {"cell": {"a": 2.967}, "sites": [["Ti", "1a", 0, 0, 0], ["Ni", "1b", 0.5, 0.5, 0.5]], "relaxed_in": "AM05", "starting_structure": "a calculated one from the Materials Project", "before_relaxation": {"space_group": "Pm-3m", "cell": {"a": 2.988}, "sites": [["Ti", "1a", 0, 0, 0], ["Ni", "1b", 0.5, 0.5, 0.5]]}}, "values": {"volume_Å3_per_atom": 13.06, "density_g_per_cm3": 6.77, "formation_energy_eV_per_atom": -0.351, "band_gap_eV": 0.0, "magnetic_order": "none"}, "notes_on_the_results": {"notes": ["Relaxed TiNi: space group Pm-3m, 2 atoms in the primitive cell, 13.06 Å³ per atom, 6.77 g/cm³", "Neighbours: Ti has 8 Ni at 2.57 Å and 6 Ti at 2.97 Å. Ni has 8 Ti at 2.57 Å and 6 Ni at 2.97 Å.", "Formation energy: −0.351 eV per atom, from ω-Ti (space group P6/mmm; AM05 puts this form 16 meV per atom lower than hcp Ti) and ferromagnetic fcc Ni (space group Fm-3m).", "Magnetism: no moments. No lower state came from starting with parallel or opposed spins.", "Band gap (AM05): none, so it is a metal. The density of states at the Fermi level, averaged over about 0.1 eV, is 1.35 per eV per atom."]}, "run_times": {"this_calculation": ["VASP, AM05 single point, 8 runs (light settings): from 6 s (2 atoms, 1,458 k-points) to 78 s (4 atoms, 1,024 k-points, spin-polarised) on 16 vCPUs, summing to 3.9 min.", "The learned potential PET-OMat, finite-difference Hessian to precondition DFT's relaxation, 2 runs (2 atoms): 8 to 9 s each on 4 vCPUs (AMD EPYC).", "VASP, AM05 relaxation, 2 runs (2 atoms): 27 s (2,048 k-points, 2 steps) and 78 s (4,394 k-points, 6 steps) on 16 vCPUs.", "VASP, AM05 single point with band energies (2 atoms, 13×13×13 k-mesh, bands at 146 k-points): 18 s on 16 vCPUs (AMD EPYC).", "Together these used 97 vCPU-minutes."]}}